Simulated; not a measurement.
{"formula": "Y8CoIr2", "space_group": "C2/m", "property": "Mössbauer parameters", "of": {"nucleus": "193Ir"}, "method": {"name": "r²SCAN", "program": "dft", "known_error": "These runs use's own PAW data, which differ from the ground state's."}, "notes": ["Spin–orbit coupling is left out, which can move the gradients at and beside Ir. In our tests it moved some heavy elements' by next to nothing, and Bi's in Bi₂Se₃ by over half.", "The remaining notes are on the crystal's structure and ground state.", "r²SCAN puts the magnetic metals Cr, Fe and Co too low in energy beside many of their compounds, so one that has been made can seem unstable, most of all where that element is among its competing phases."], "structure": {"cell": {"a": 11.94, "b": 8.472, "c": 6.488, "beta": 108.16}, "sites": [["Y", "4i", 0.1352, 0, 0.7474], ["Y", "4i", 0.422, 0, 0.221], ["Y", "8j", 0.151, 0.2028, 0.2497], ["Co", "2a", 0, 0, 0], ["Ir", "4i", 0.3179, 0, 0.5541]], "relaxed_in": "r²SCAN", "starting_structure": "a calculated one from the Alexandria database"}, "values": {"sites": {"Ir": {"isomer_shift_mm_per_s": 3.02, "quadrupole_splitting_mm_per_s": -2.05, "Vzz_1e21_V_per_m2": -12.9, "asymmetry": 0.41, "Vzz_axis": "at 66° to its shortest bond (to Y)"}}}, "ground_state": {"method": "r²SCAN", "program": "dft", "energy_above_hull_meV_per_atom": 90, "magnetic_order": "none"}, "notes_on_the_results": {"notes": ["The parameters are for atoms at rest. Velocities are for the γ ray of 73 keV. The splitting has the sign of eQVzz, for the ground level's tabulated quadrupole moment Q of +751 mb (Stone, IAEA, INDC(NDS)-0833, 2021).", "By Löwdin's projections in the DFT code, Ir's d orbitals hold 8.18 electrons, and dxy + dx²−y² − (dxz + dyz)/2 − dz² is 0.00, with z along the axis of Vzz. These counts move charge from anions to cations, so they compare only between sites with like neighbours, and to about 0.03 electron. A positive imbalance makes Vzz more positive, but uneven p orbitals, which aren't counted, often outweigh it.", "The isomer shift is against Ir metal, from the density at the nucleus by a straight line that is fitted to the measured shifts of 7 sites. So few sites make the known error itself unsure, and five of them are complex ions, which we calculated in salts of our own choice."]}, "run_times": {"this_property": ["r²SCAN single point with electric field gradients (11 atoms, 640 k-points): 1.8 min on 4 vCPUs (Intel Xeon).", "r²SCAN single point with electric field gradients on a coarser k-mesh as a check (11 atoms, 288 k-points): 98 s on 4 vCPUs (Intel Xeon).", "r²SCAN single point (11 atoms, 288 k-points): 23 s on 16 vCPUs (Intel Xeon).", "Together these used 20 vCPU-minutes."]}}